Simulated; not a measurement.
{"formula": "Tb3Si2O6Cl5", "space_group": "C2/m", "property": "electronic permittivity and Born charges", "method": {"name": "HSE06 perturbation theory, with the ions held, on the structure from r²SCAN", "program": "our DFT code", "known_error": "In our tests of HSE06 on 19 crystals without moments, the electronic permittivity was typically 2% from the measured one, and at worst 35% too low, but no tested crystal had 4f in the core."}, "notes": ["The indices and the reflectance, at normal incidence, hold well below the gap and above the vibrations, and the polarisability is by Clausius and Mossotti's relation. A single permittivity is a mean over directions, and the single index and the reflectance follow from the mean electronic permittivity. The principal indices are listed lowest first, and the birefringence is their spread.", "Tensors have x along a and y in the plane of a and b, and a Born tensor is that of the atom at its site's listed position, with a row for each direction of the field. An element's sites are numbered in the structure's order.", "The remaining notes are on the crystal's structure and ground state.", "Tb is calculated as trivalent, with its 4f electrons held in the core, so their moment and levels are left out. Its PAW file is pslibrary's, regenerated with an added f projector that was set by agreement with VASP.", "Tb's filled 4f level can really lie above the anions' bands, and narrow the gap greatly.", "The gap in r²SCAN is usually too narrow, unless a real 4f level lies inside it."], "caution": "Some of these results are doubtful; see the notes after them.", "structure": {"cell": {"a": 10.576, "b": 10.418, "c": 11.677, "beta": 103.21}, "sites": [["Tb", "4e", 0.25, 0.25, 0], ["Tb", "8j", 0.1669, 0.2486, 0.6694], ["Si", "8j", 0.0363, 0.1453, 0.144], ["O", "4g", 0, 0.142, 0], ["O", "4i", 0.0479, 0, 0.1935], ["O", "8j", 0.0872, 0.2187, 0.8281], ["O", "8j", 0.1744, 0.2177, 0.1718], ["Cl", "4i", 0.2233, 0, 0.6658], ["Cl", "4i", 0.3133, 0, 0.0029], ["Cl", "4i", 0.3779, 0, 0.3581], ["Cl", "8j", 0.1055, 0.2189, 0.4201]], "relaxed_in": "r²SCAN", "starting_structure": "a calculated one from the Materials Project"}, "values": {"electronic_permittivity": 2.94, "refractive_index": 1.71, "principal_refractive_indices": [1.694, 1.709, 1.74], "birefringence": 0.046, "reflectance_below_the_gap": 0.069, "electronic_polarisability_Å3_per_formula_unit": 29.3, "electronic_permittivity_tensor": [[2.87, 0, 0], [0, 3.03, 0], [0, 0, 2.92]], "born_charges_e": [{"site": "Tb1", "mean": 3.96, "tensor": [[3.42, 0.44, 0], [0.08, 4.11, -0.01], [-0.01, 0, 4.36]]}, {"site": "Tb2", "mean": 3.93, "tensor": [[3.71, 0.22, 0.01], [-0.11, 4.01, -0.09], [0.01, 0.01, 4.06]]}, {"site": "Si", "mean": 3.45, "tensor": [[3.66, -0.01, 0], [0.02, 3.3, -0.08], [0, 0.28, 3.41]]}, {"site": "O1", "mean": -2.03, "tensor": [[-1.77, 0, 0], [0, -1.19, 0], [0, 0, -3.15]]}, {"site": "O2", "mean": -1.8, "tensor": [[-1.21, 0, 0], [0, -2.94, 0], [0, 0, -1.24]]}, {"site": "O3", "mean": -2.11, "tensor": [[-2.43, -0.57, 0.24], [-0.49, -1.36, 0.1], [0.24, 0.16, -2.55]]}, {"site": "O4", "mean": -2.12, "tensor": [[-2.41, -0.58, -0.23], [-0.52, -1.39, -0.13], [-0.24, -0.18, -2.56]]}, {"site": "Cl1", "mean": -1.3, "tensor": [[-0.61, 0, 0.01], [0, -2.7, 0], [0.02, 0, -0.58]]}, {"site": "Cl2", "mean": -1.26, "tensor": [[-0.68, 0, 0], [0, -2.54, 0], [0, 0, -0.55]]}, {"site": "Cl3", "mean": -1.31, "tensor": [[-0.6, 0, -0.03], [0, -2.75, 0], [-0.04, 0, -0.58]]}, {"site": "Cl4", "mean": -1.28, "tensor": [[-1.81, -0.02, 0], [0.02, -0.56, -0.04], [0, -0.08, -1.48]]}]}, "ground_state": {"method": "r²SCAN", "program": "our DFT code", "energy_above_hull_meV_per_atom": 0, "magnetic_order_without_4f_moments": "none"}, "notes_on_the_results": {"notes": ["The structure's stability wasn't tested in HSE06. In r²SCAN a vibration at Γ is imaginary, at 111i cm⁻¹."]}, "run_times": {"this_property": ["Our DFT code, HSE06 single point (32 atoms, 9 k-points): 2.7 min on 16 vCPUs (Intel Xeon).", "Our DFT code, HSE06 DFPT permittivity and Born charges with their ground state (32 atoms, 9 k-points): 7.5 min on 32 vCPUs (AMD EPYC).", "Together these used 4.7 vCPU-hours."]}}